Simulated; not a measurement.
{"formula": "YZrAl2", "space_group": "Pmmm", "property": "orbital make-up of the electronic states", "method": {"name": "r²SCAN, with Löwdin's projections of the states", "program": "our DFT code", "known_error": "In our tests on 61 crystals, our DFT code and VASP agreed within 0.05 eV on a centre and 1 point on a share nine times in ten, but another choice of orbitals often changes a share by 10 to 60% of itself, and typically moves a centre by 0.1 eV, or by 0.3 for an early metal's d and 0.7 for a metal's p."}, "notes": ["Our DFT code projects the states on free atoms' orbitals, made orthogonal by Löwdin's method, and our own script averages over energy, so counts and shares are approximate.", "A shell's centre is the mean energy of the middle 80% of its filled states, over all its element's atoms, and its marks are the means around their 10% and 90% points. Its count includes its share of the bonds, so a formally empty shell has one too.", "Energies are from the Fermi level, and states are counted down to −17 eV. A shell may have gaps between its marks, so its centre is a mean and needn't be a level. Weight in a distant band can pull a mark far out, and the centre too.", "Densities of states are of both spins, and are converged to about 5%, except beside narrow peaks and in dips. Those at the Fermi level are averaged over about 0.1 eV, so beside a steep edge they take in its tail.", "The rest of the states lies in shells that aren't named, such as most elements' outer s, or in no orbital, as between the atoms. Most metals' empty p shells aren't projected on, so their neighbours' counts and shares take in part of that weight.", "The d shell of Y is wide enough to take in part of the neighbours' states, so its weight in the filled states and at the Fermi level can be too high."], "caution": "The crystal's structure or ground state is in some doubt; see the notes after the results.", "values": {"filled_shells": {"Y 4d": {"electrons_per_atom": 2.2, "centre_eV": -1.93, "lower_mark_eV": -4.9, "upper_mark_eV": -0.3}, "Zr 4d": {"electrons_per_atom": 3.2, "centre_eV": -1.77, "lower_mark_eV": -4.8, "upper_mark_eV": -0.3}, "Al 3p": {"electrons_per_atom": 2.2, "centre_eV": -2.44, "lower_mark_eV": -5.6, "upper_mark_eV": -0.8}}, "states_at_the_fermi_level_per_eV_per_atom": 0.6, "mean_states_per_eV_per_atom_in_ranges_from_the_fermi_level": {"−1.5 to 0 eV": 0.66, "−0.3 to 0 eV": 0.68, "0 to 0.3 eV": 0.74, "0 to 1.5 eV": 0.64}, "shares_at_the_fermi_level_percent": {"Zr 4d": 42, "Y 4d": 30, "Al 3p": 20, "the rest": 8}, "states_at_the_fermi_level_per_eV_per_atom_of_its_element": {"Y 4d": 0.72, "Zr 4d": 1.0, "Al 3p": 0.24}}, "structure": {"cell": {"a": 3.157, "b": 4.129, "c": 6.515}, "sites": [["Y", "1a", 0, 0, 0], ["Zr", "1c", 0, 0, 0.5], ["Al", "2t", 0.5, 0.5, 0.2803]], "relaxed_in": "r²SCAN", "starting_structure": "a calculated one from the Alexandria database"}, "ground_state": {"method": "r²SCAN", "program": "our DFT code", "energy_above_hull_meV_per_atom": 93, "magnetic_order": "antiferromagnetic", "kind_of_order_is_decided_in_this_method": false}, "notes_on_the_results": {"notes": ["Within 1.5 eV of the Fermi level the density of states, per eV and atom and averaged over about 0.1 eV, is highest (1.01) at −1.35 eV. It stays above half of that from −2.83 to −0.73 eV, which reaches beyond those 1.5 eV. Within 1.5 eV of the Fermi level it is lowest (0.40) at −0.55 eV.", "The remaining notes are on the crystal's structure and ground state.", "The magnetic order is undecided, since the lowest states are too close to rank with confidence. DFT often gives a metal weak moments that the real one lacks, so this one's may not be real."]}, "run_times": {"this_property": ["Our DFT code, r²SCAN single point with density of states (8 atoms, 330 k-points, 1,680-point k-mesh for the density of states, spin-polarised): 21 s on 16 vCPUs (AMD EPYC)."]}}